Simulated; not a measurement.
{"formula": "Li4CoPtO6", "space_group": "C2", "property": "refractive index and optical absorption", "method": {"name": "r²SCAN+U by independent particles, moved to HSE06's gap, without excitons, local fields, phonons or spin–orbit coupling", "program": "dft", "known_error": "We have no test on magnets, and in our tests on 54 other crystals with direct gaps over 1.2 eV, it missed the refractive index measured below the gap by 3% on average."}, "notes": ["In a magnet one shift for all transitions is crude, and those within an ion's own shell, which colour many such crystals, are missing. If p, d or f levels of Pt form a band edge, spin–orbit coupling mixes them, which can brighten a weak or forbidden transition, though not one that parity forbids.", "Spin–orbit coupling, which is left out, narrows the band gap by an estimated 0.07 eV, and may move the onsets by as much.", "The onsets share the error of HSE06's gap. In our tests on 44 magnetic insulators of 3d metals, HSE06 missed the measured gap, mostly an edge of absorption, by 0.7 eV on average, and was usually too wide.", "Coordinates of k are in the reciprocal axes of the conventional cell.", "The remaining notes are on the crystal's structure and ground state.", "In our tests on oxides, the gap in r²SCAN with a U missed measured ones by 0.5 eV on average, and was about as often too wide as too narrow.", "r²SCAN+U can choose the wrong magnetic order, or give one to a crystal that really has none."], "caution": "The crystal's structure or ground state is in some doubt; see the notes after the results.", "values": {"refractive_index_at_long_wavelengths": 2.43, "electronic_permittivity": 5.89, "refractive_index_at_589_nm": 2.71, "refractive_index_at_589_nm_by_polarisation": {"perpendicular to the ab plane": 2.49, "along b": 2.79, "along a": 2.84}, "birefringence_at_long_wavelengths": 0.251, "birefringence_at_589_nm": 0.351, "abbe_number": null, "onset_of_direct_absorption_at_1_per_μm_eV": 2.42, "onset_above_band_gap_eV": 0.2, "onset_of_direct_absorption_at_10_per_μm_eV": 2.58, "direct_absorption_at_589_nm_per_μm": 0, "efficiency_of_an_ideal_solar_cell_0.5_μm_thick_by_direct_absorption_percent": 12.7}, "structure": {"cell": {"a": 5.027, "b": 8.72, "c": 4.995, "beta": 109.59}, "sites": [["Li", "2a", 0, 0, 0], ["Li", "2a", 0, 0.3252, 0], ["Li", "2a", 0, 0.6735, 0], ["Li", "2b", 0, 0.1645, 0.5], ["Co", "2b", 0, 0.8318, 0.5], ["Pt", "2b", 0, 0.4985, 0.5], ["O", "4c", 0.2267, 0.6736, 0.7295], ["O", "4c", 0.2375, 0.8353, 0.275], ["O", "4c", 0.2374, 0.9856, 0.7284]], "relaxed_in": "r²SCAN+U (U = 2.3 eV on Co)", "starting_structure": "a calculated one from the Open Quantum Materials Database"}, "ground_state": {"method": "r²SCAN+U", "program": "dft", "energy_above_hull_meV_per_atom": 3, "magnetic_order": "ferromagnetic", "kind_of_order_is_decided_in_this_method": false}, "notes_on_the_results": {"notes": ["Every transition is moved up by 1.12 eV, which makes the least direct gap 2.41 eV, as in HSE06. The band gap in HSE06 is 2.21 eV, and without phonons nothing is absorbed between the two.", "The transition across r²SCAN+U's least direct gap, at the zone-boundary point k = (0, 1, 0.5), is weak: its Kane energy 2|p|²/m is 0.11 eV, as a mean over polarisations. The first transition at that point whose mean Kane energy is 1 eV or more lies 2.04 eV higher.", "The polarisations' onsets lie close together: their spread, from where one reaches 1 per μm to where all do, is 0.06 eV.", "Up to 9 eV, the mean ε₂, smoothed by 0.1 eV, has peaks of 5.2 at 2.8 eV, 4.9 at 4.7 eV and 10 at 6.3 eV.", "The mean index rises by 0.4837 from 656 to 486 nm, for an Abbe number of 3.5, which doesn't count, since the crystal absorbs at or near those wavelengths.", "Sunlight (AM1.5G) offers 10.4 mA/cm² above the band gap of 2.21 eV, of which a film 500 nm thick on a mirror, with no reflection at its front, absorbs 7.3 by direct transitions. With only the radiative loss of a perfect absorber with that gap, a film's efficiency would be 12.7%.", "The remaining notes are on the crystal's structure and ground state.", "The magnetic order is undecided, since the lowest states are too close to rank with confidence."]}, "run_times": {"this_property": ["HSE06 single point with band energies (12 atoms, 80 k-points, bands at 5 k-points, spin-polarised): 30 s on 16 vCPUs (AMD EPYC).", "r²SCAN+U single point with independent-particle optics (12 atoms, 448 k-points, 80 bands, k·p interpolation between the k-points, spin-polarised): 59 s on 16 vCPUs (Intel Xeon).", "r²SCAN+U single point with independent-particle optics (12 atoms, 448 k-points, 1 k-point for the optics, 25 empty bands, spin-polarised): 58 s on 16 vCPUs (Intel Xeon).", "Together these used 39 vCPU-minutes."]}}